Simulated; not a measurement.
{"formula": "SrCaH4", "space_group": "Pnma", "property": "effective masses", "method": {"name": "r²SCAN without spin–orbit coupling or phonons, as the bare bands' conductivity masses, averaged over each edge's carriers at 300 K", "program": "The DFT code and BoltzTraP2 26.3.1", "known_error": "In our tests against HSE06 with spin–orbit coupling, r²SCAN's mean masses were 8% off for the electrons of 12 semiconductors and 13% off for the holes of nine, which were mostly too light."}, "notes": ["A carrier's mass is the harmonic mean over directions.", "The distance to the next band is the least at one k-point, among the states within 0.1 eV of the edge.", "Coordinates of k are in the reciprocal axes of the conventional cell.", "The remaining notes are on the crystal's structure and ground state.", "The gap in r²SCAN is typically 20 to 30% too narrow, by our tests."], "values": {"electron_mass_mₑ": 0.71, "electron_masses_by_direction_mₑ": {"along b": 0.58, "along a": 0.74, "along c": 0.86}, "electron_density_of_states_mass_mₑ": 1.3, "effective_density_of_conduction_states_at_300_K_per_cm3": 3.6e+19, "conduction_bottom_at": "near k = (0, 0.38, 0)", "distance_to_the_next_conduction_band_eV": 0.0, "hole_mass_mₑ": 1.8, "hole_masses_by_direction_mₑ": {"along b": 1.3, "along c": 1.7, "along a": 3.3}, "hole_density_of_states_mass_mₑ": 2.0, "effective_density_of_valence_states_at_300_K_per_cm3": 7.3e+19, "valence_top_at": "Γ", "distance_to_the_next_valence_band_eV": 0.0}, "structure": {"cell": {"a": 6.11, "b": 3.72, "c": 14.054}, "sites": [["Sr", "4c", 0.2366, 0.25, 0.0688], ["Ca", "4c", 0.2668, 0.25, 0.8104], ["H", "4c", 0.0169, 0.25, 0.9241], ["H", "4c", 0.0301, 0.25, 0.2274], ["H", "4c", 0.1271, 0.25, 0.6612], ["H", "4c", 0.156, 0.25, 0.4315]], "relaxed_in": "r²SCAN", "starting_structure": "a calculated one from the Alexandria database"}, "ground_state": {"method": "r²SCAN", "program": "dft", "energy_above_hull_meV_per_atom": 16, "magnetic_order": "none"}, "run_times": {"this_property": ["r²SCAN single point with band energies, 6 runs (24 atoms, 30 k-points): from 4 s (bands at 42 k-points) to 20 s (bands at 320 k-points) on 16 vCPUs, summing to 78 s.", "r²SCAN single point with band energies (24 atoms, 30 k-points, bands at 1 k-point): 11 s on 4 vCPUs (Intel Xeon).", "BoltzTraP2, band interpolation and Boltzmann transport (24 atoms, 8 bands, 590 irreducible k-points): 10 s on 4 vCPUs (AMD EPYC).", "Together these used 22 vCPU-minutes."]}}